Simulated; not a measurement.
{"formula": "NpIBrF", "space_group": "R3m", "property": "relaxed structure and formation energy", "method": {"name": "r²SCAN+rVV10", "program": "dft", "known_error": "On compounds of Pa to Cm in our tests, with or without rVV10, it missed over 50 measured formation enthalpies by 0.07 to 0.08 eV per atom and 147 volumes by 2.2% on average. Its competing phases and elements may have used any of our builds."}, "notes": ["A learned potential took the relaxation's first steps, and DFT finished it. No distortion of lower symmetry was looked for, except any that an order of spins or orbitals brings, so the crystal may be unstable against one.", "The values with spin–orbit coupling rest on a further run, with no atom moved and the spins started along c. All the others leave it out. With Pa to Cm we haven't tested the coupling's effect on the formation energy against measurement, and it can differ much between functionals and between programs.", "In our tests the cohesive energies of Th to Cm missed by up to 1 eV per atom.", "Our list of phases has no other structure of this formula, so none was compared.", "A partly filled 5f shell has several states in r²SCAN, and a calculation can end in one that is up to 0.1 eV per atom above the lowest, with another gap and another ranking of the magnetic orders.", "The moments on neptunium are the spins alone, without the orbital moment, which opposes the spin and is usually as large or larger. The real moments on neptunium, and their order, may be quite different, or they may vanish.", "Neptunium has no stable isotope, so this crystal is radioactive.", "With spin–orbit coupling a gap in r²SCAN+rVV10 is usually too narrow, so it needn't be nearer the real one than the gap without.", "r²SCAN+rVV10 can choose the wrong magnetic order, or give one to a crystal that really has none."], "caution": "Some of these results are doubtful; see the notes after them.", "structure": {"cell": {"a": 4.187, "c": 22.161}, "sites": [["Np", "3a", 0, 0, 0], ["I", "3a", 0, 0, 0.4335], ["Br", "3a", 0, 0, 0.2473], ["F", "3a", 0, 0, 0.6672]], "relaxed_in": "r²SCAN+rVV10", "before_relaxation": {"source": "a calculated one from the Alexandria database", "space_group": "R3m", "cell": {"a": 4.204, "c": 24.052}, "sites": [["Np", "3a", 0, 0, 0], ["I", "3a", 0, 0, 0.4257], ["Br", "3a", 0, 0, 0.2536], ["F", "3a", 0, 0, 0.6671]]}}, "values": {"formation_energy_eV_per_atom": -2.555, "energy_above_hull_meV_per_atom": 0, "cohesive_energy_eV_per_atom": 4.74, "band_gap_eV": 1.87, "gap_is_direct": false, "least_direct_gap_eV": 1.89, "density_g_per_cm3": 6.85, "volume_Å3_per_atom": 28.03, "magnetic_order": "ferromagnetic", "kind_of_order_is_decided_in_this_method": false, "net_moment_μB_per_formula_unit": 4.0, "formation_energy_with_spin_orbit_eV_per_atom": -2.486, "band_gap_with_spin_orbit_eV": 1.67, "dimensions_of_bonding": 2, "is_polar": true, "nearest_neighbours_Å": {"Np–F": 2.42, "Np–Br": 3.08, "I–F": 3.27}, "neighbours": {"Np": "3 F at 2.42 Å, 3 Br at 3.08 Å and 3 I at 3.28 Å", "I": "3 F at 3.27 Å and 3 Np at 3.28 Å", "Br": "3 Np at 3.08 Å", "F": "3 Np at 2.42 Å"}, "lowest_mixture_of_other_formulas": [{"formula": "NpBr3", "space_group": "P6_3/m", "share_of_atoms": 0.333, "formation_energy_eV_per_atom": -1.952, "structure_is_from": "the Materials Project"}, {"formula": "NpF3", "space_group": "P6_3cm", "share_of_atoms": 0.333, "formation_energy_eV_per_atom": -4.224, "structure_is_by_analogy": true}, {"formula": "NpI3", "space_group": "Cmcm", "share_of_atoms": 0.333, "formation_energy_eV_per_atom": -1.425, "structure_is_from": "the Materials Project"}], "energy_above_that_mixture_meV_per_atom": -21}, "notes_on_the_results": {"notes": ["The hull is built from a list of measured and predicted phases of these elements, in the same method. Most of those were relaxed by a learned potential and then loosely by DFT, which in a few left the potential's cell as it was. Where a further search of such a phase's structure and magnetic order ended lower and lowers the hull, that result counts.", "Through its 3 I, 3 Br and 3 F, Np shares faces with 6 Np.", "The strongest bonds, judged by their lengths, form layers, and the shortest contact between those is I–Br at 4.06 Å.", "The formation energy is relative to α-Np, solid I₂, solid Br₂ and F₂ molecules.", "The magnetic order is undecided, since the lowest states are too close to rank with confidence.", "The band gap is indirect, from Γ to a point near k = (0.07, 0.07, 0). At their nearest, the two edges' k-points lie 0.22 Å⁻¹ apart. Both edges of the gap belong to the majority spin. The least direct gap within one spin lies at Γ. r²SCAN puts the filled 5f levels of neptunium too high and the empty ones too low, so the real gap may be much wider than r²SCAN's, as it was by 1.5 to 2 eV in our tests of three dioxides. Here k is in the reciprocal axes of the conventional cell."]}, "run_times": {"relaxation_and_ground_state": ["The learned potential PET-OMat, first guess at the structure, which DFT may not use (4 atoms): 13 s on 4 vCPUs (AMD EPYC).", "r²SCAN+rVV10 single point, 12 runs (spin-polarised): from 19 s (4 atoms, 50 k-points, light settings) to 1.9 min (16 atoms, 16 k-points, light settings) on 4 vCPUs (Intel Xeon), summing to 9.1 min.", "r²SCAN+rVV10 single point, 3 runs (spin-polarised, light settings): from 20 s (8 atoms, 100 k-points) to 2.0 min (16 atoms, 64 k-points) on 16 vCPUs (Intel Xeon), summing to 2.8 min.", "r²SCAN+rVV10 relaxation, 2 runs (4 atoms, 100 k-points, spin-polarised): 65 s (2 steps) and 4.5 min (10 steps) on 4 vCPUs (Intel Xeon).", "r²SCAN+rVV10 relaxation, 2 runs (spin-polarised, 2 steps): 32 s (4 atoms, 392 k-points) and 45 s (8 atoms, 196 k-points) on 16 vCPUs (Intel Xeon).", "r²SCAN+rVV10 single point with band energies, 3 runs (4 atoms, spin-polarised): from 60 s (50 k-points, bands at 12 k-points) to 1.7 min (392 k-points, bands at 69 k-points) on 4 vCPUs (Intel Xeon), summing to 4.1 min.", "r²SCAN+rVV10+SOC single point with band energies (4 atoms, 50 k-points, bands at 12 k-points): 75 s on 4 vCPUs (Intel Xeon).", "r²SCAN+rVV10+SOC single point with band energies (4 atoms, 50 k-points, with a search for the band edges over many further k-points): 70 s on 16 vCPUs (Intel Xeon).", "Together these used 2.7 vCPU-hours."]}}